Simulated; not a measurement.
{"formula": "CH7N9", "space_group": "P2_1/c", "property": "refractive index and optical absorption", "method": {"name": "r²SCAN+rVV10 by independent particles, moved to HSE06's gap, without excitons, local fields, phonons or spin–orbit coupling", "program": "dft", "known_error": "In our tests on three crystals of molecules or rare-gas atoms the refractive index was 6 to 9% too high, partly because their relaxed cells are denser than the measured ones."}, "notes": ["Local fields, which are strong in a molecule or a molecular ion, would lower the index most along its bonds, and can halve the birefringence.", "The onsets rest on HSE06's gap, which is too narrow in such crystals, and leave out excitons, which lower a real edge and so take back much of that error, or reverse it. In our two tests, that gap lay 0.3 and 0.4 eV above the measured edge of absorption.", "Coordinates of k are in the reciprocal axes of the conventional cell.", "The remaining notes are on the crystal's structure and ground state.", "In a crystal of molecules, the gap in r²SCAN+rVV10 was typically 35 to 45% narrower than by G₀W₀ in our tests."], "structure": {"cell": {"a": 8.169, "b": 6.81, "c": 12.659, "beta": 118.65}, "sites": [["C", "4e", 0.0557, 0.0989, 0.3998], ["H", "4e", 0.0238, 0.1833, 0.6435], ["H", "4e", 0.133, 0.6821, 0.6872], ["H", "4e", 0.1899, 0.028, 0.0466], ["H", "4e", 0.2126, 0.5804, 0.2339], ["H", "4e", 0.2109, 0.6505, 0.9682], ["H", "4e", 0.266, 0.0178, 0.9479], ["H", "4e", 0.3148, 0.1566, 0.5376], ["N", "4e", 0.0853, 0.5935, 0.9085], ["N", "4e", 0.1077, 0.6716, 0.1809], ["N", "4e", 0.167, 0.0783, 0.9649], ["N", "4e", 0.1937, 0.2181, 0.473], ["N", "4e", 0.2707, 0.2311, 0.2505], ["N", "4e", 0.3258, 0.047, 0.2665], ["N", "4e", 0.402, 0.1614, 0.8355], ["N", "4e", 0.4615, 0.7198, 0.0954], ["N", "4e", 0.4916, 0.0398, 0.362]], "relaxed_in": "r²SCAN+rVV10", "starting_structure": "a measured one from the Crystallography Open Database"}, "values": {"refractive_index_at_long_wavelengths": 1.63, "electronic_permittivity": 2.65, "refractive_index_at_589_nm": 1.64, "refractive_index_at_589_nm_by_polarisation": {"at 22° from c": 1.45, "along b": 1.73, "at 51° from a": 1.74}, "birefringence_at_long_wavelengths": 0.272, "birefringence_at_589_nm": 0.284, "abbe_number": 51, "onset_of_direct_absorption_at_1_per_μm_eV": 6.33, "onset_above_band_gap_eV": 0.1, "onset_of_direct_absorption_at_10_per_μm_eV": 6.95, "direct_absorption_at_589_nm_per_μm": 0, "efficiency_of_an_ideal_solar_cell_0.5_μm_thick_by_direct_absorption_percent": 0.0}, "ground_state": {"method": "r²SCAN+rVV10", "program": "dft", "energy_above_hull_meV_per_atom": 202, "magnetic_order": "none"}, "notes_on_the_results": {"notes": ["Every transition is moved up by 1.31 eV, which makes the least direct gap 6.22 eV, as in HSE06. That is also its band gap.", "The transition across r²SCAN+rVV10's least direct gap, at the zone-boundary point k = (0.5, 0, 0), is forbidden or nearly so: its Kane energy 2|p|²/m is under 0.01 eV. The first transition at that point whose mean Kane energy is 1 eV or more lies 1.35 eV higher.", "The polarisations' onsets lie close together: their spread, from where one reaches 1 per μm to where all do, is 0.05 eV.", "Up to 13 eV, the mean ε₂, smoothed, has peaks of 0.60 at 7.0 eV and 7.9 at 8.4 eV.", "The remaining notes are on the crystal's structure and ground state.", "Its volume ends 5% smaller than in the measured structure from which it began. The calculation leaves out thermal and zero-point expansion."]}, "run_times": {"this_property": ["HSE06 single point with band energies (68 atoms, 12 k-points, bands at 1 k-point): 4.0 min on 16 vCPUs (AMD EPYC).", "r²SCAN+rVV10 single point with independent-particle optics, 2 runs (68 atoms, 36 k-points): 29 s (1 k-point for the optics, 107 empty bands) and 8.2 min (156 empty bands) on 16 vCPUs.", "Together these used 3.4 vCPU-hours."]}}